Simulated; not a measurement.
{"series": "HfO2 with 2n Al on cation sites and n anion vacancies, in a cell of 32 formula units, as a (111) film at 0% strain", "what_changes": "the number n", "about": "These values are gathered from the members' own records, and the series may have further members that aren't given here. A pair of members is compared in the methods that have both. The methods disagree on it if two put it in opposite orders, each by more than any stated margin, and it's otherwise too close to tell if one is within that margin. Signs are counted likewise. A percentage is null where the mean size is within the margin. Agreement between methods doesn't show that they're right.", "quantities": [{"quantity": "the monoclinic (P2₁/c) phase's energy over that of the polar phase in the film's named orientation, in meV per formula unit", "methods_and_checks": ["DFT, from structures that the learned potential PET-MAD proposed. Each semilocal functional has its own relaxations, and any other method is a single point on those of r²SCAN+rVV10. A film is a bulk cell, strained from its own composition's stress-free polar phase. This phase takes its lowest orientation on that plane in r²SCAN+rVV10, while the polar one that it's set against isn't turned. The other methods mostly keep that orientation, which needn't be their lowest. The nearest checks against measurements follow, for r²SCAN+rVV10. The tetragonal phase's energy over the monoclinic's at 0 K, against the heats of that change in hot HfO2 and ZrO2: 28% too high on 2 values (mark 30%); the change is 98% off. This missed our marks. Whether the dopants with which one lab found a high remanent polarisation (Y, La, Sr, Ba, Nd, Sm and Er) favour polar over monoclinic HfO2, at 6.25%, more than those with a low one (Al, Ga, In, Mg, Co and Ni): 42 of 42 pairs go the right way. This met our marks. The order within either group wasn't tested. Which way HfO2's phases move with more Y, Sr, Ba, Mg or Ce, against experiment: 5 of 6 go the right way. This met our marks. The wrong one is Mg's."], "members": [{"member": "n = 0 (Hf32O64)", "note": "Its own record lists a doubt. The cell that is listed as the monoclinic phase is strongly distorted, and lies 28% of the way to the tetragonal phase.", "r²SCAN": 24.4, "PBEsol": 35.7, "LDA": 58.4, "HSE06": 9.7}, {"member": "n = 1 (Hf30Al2O63)", "note": "Its own record lists a doubt. The cell that is listed as the monoclinic phase is strongly distorted, and lies 27% of the way to the polar phase.", "r²SCAN": -0.9, "PBEsol": 12.4, "LDA": 29.9, "HSE06": -14.8}, {"member": "n = 2 (Hf28Al4O62)", "note": "Its own record lists a doubt. Of two searches for the stress-free polar phase, before any neutral vacancy was added, the less distorted cell was kept, which lay 17% of the way to another phase or variant. The other, at 26%, was 27 meV per formula unit lower in r²SCAN+rVV10.", "r²SCAN": -29.9, "PBEsol": -21.3, "LDA": -6.4, "HSE06": -46.8}]}, {"quantity": "the tetragonal (P4₂/nmc) phase's energy over that of the polar phase in the film's named orientation, in meV per formula unit", "methods_and_checks": ["DFT, from structures that the learned potential PET-MAD proposed. Each semilocal functional has its own relaxations, and any other method is a single point on those of r²SCAN+rVV10. A film is a bulk cell, strained from its own composition's stress-free polar phase. This phase takes its lowest orientation on that plane in r²SCAN+rVV10, while the polar one that it's set against isn't turned. The other methods mostly keep that orientation, which needn't be their lowest. The nearest checks against measurements follow, for r²SCAN+rVV10. The tetragonal phase's energy over the monoclinic's at 0 K, against the heats of that change in hot HfO2 and ZrO2: 28% too high on 2 values (mark 30%); the change is 98% off. This missed our marks. Whether the dopants with which one lab found a high remanent polarisation (Y, La, Sr, Ba, Nd, Sm and Er) favour polar over monoclinic HfO2, at 6.25%, more than those with a low one (Al, Ga, In, Mg, Co and Ni): 42 of 42 pairs go the right way. This met our marks. The order within either group wasn't tested. Which way HfO2's phases move with more Y, Sr, Ba, Mg or Ce, against experiment: 5 of 6 go the right way. This met our marks. The wrong one is Mg's."], "members": [{"member": "n = 0 (Hf32O64)", "r²SCAN+rVV10": 81.8, "r²SCAN": 83.0, "PBEsol": 75.9, "LDA": 69.6, "HSE06": 77.7}, {"member": "n = 1 (Hf30Al2O63)", "note": "Its own record lists a doubt. The cell that is listed as tetragonal is so only on average. It has distorted with the cell's own period, and only 46% of the Hf and Zr that could have eight bonds keep them. An undistorted tetragonal phase would lie higher.", "r²SCAN": 20.6, "PBEsol": 21.9, "LDA": 20.0, "HSE06": 15.4}, {"member": "n = 2 (Hf28Al4O62)", "note": "Its own record lists a doubt. Of two searches for the stress-free polar phase, before any neutral vacancy was added, the less distorted cell was kept, which lay 17% of the way to another phase or variant. The other, at 26%, was 27 meV per formula unit lower in r²SCAN+rVV10. The cell that is listed as tetragonal is so only on average. It has distorted with the cell's own period, and only 33% of the Hf and Zr that could have eight bonds keep them. An undistorted tetragonal phase would lie higher.", "r²SCAN": -50.2, "PBEsol": -49.0, "LDA": -53.8, "HSE06": -59.7}]}, {"quantity": "the best-oriented polar phase's energy over that of the polar phase in the film's named orientation, in meV per formula unit", "methods_and_checks": ["DFT, from structures that the learned potential PET-MAD proposed. Each semilocal functional has its own relaxations, and any other method is a single point on those of r²SCAN+rVV10. A film is a bulk cell, strained from its own composition's stress-free polar phase. This phase takes its lowest orientation on that plane in r²SCAN+rVV10, while the polar one that it's set against isn't turned. The other methods mostly keep that orientation, which needn't be their lowest. The nearest checks against measurements follow, for r²SCAN+rVV10. The tetragonal phase's energy over the monoclinic's at 0 K, against the heats of that change in hot HfO2 and ZrO2: 28% too high on 2 values (mark 30%); the change is 98% off. This missed our marks. Whether the dopants with which one lab found a high remanent polarisation (Y, La, Sr, Ba, Nd, Sm and Er) favour polar over monoclinic HfO2, at 6.25%, more than those with a low one (Al, Ga, In, Mg, Co and Ni): 42 of 42 pairs go the right way. This met our marks. The order within either group wasn't tested. Which way HfO2's phases move with more Y, Sr, Ba, Mg or Ce, against experiment: 5 of 6 go the right way. This met our marks. The wrong one is Mg's."], "members": [{"member": "n = 0 (Hf32O64)", "r²SCAN+rVV10": 0.0, "r²SCAN": 0.0, "PBEsol": 0.0, "LDA": 0.0, "HSE06": 0.0}, {"member": "n = 1 (Hf30Al2O63)", "r²SCAN+rVV10": 0.0, "r²SCAN": 0.0, "PBEsol": 0.0, "LDA": 0.0, "HSE06": 0.0}, {"member": "n = 2 (Hf28Al4O62)", "note": "Its own record lists a doubt. Of two searches for the stress-free polar phase, before any neutral vacancy was added, the less distorted cell was kept, which lay 17% of the way to another phase or variant. The other, at 26%, was 27 meV per formula unit lower in r²SCAN+rVV10.", "r²SCAN+rVV10": 0.0, "r²SCAN": 0.0, "PBEsol": 0.0, "LDA": 0.0, "HSE06": 0.0}], "agreement": {"margin": 2.0, "all methods": {"on_each_member's_sign": {"agree": 0, "disagree": 0, "too_close_to_tell": 3}, "on_each_pair's_order": {"agree": 0, "disagree": 0, "too_close_to_tell": 3}}, "r²SCAN against r²SCAN+rVV10": {"on_each_member's_sign": {"agree": 0, "disagree": 0, "too_close_to_tell": 3}, "on_each_pair's_order": {"agree": 0, "disagree": 0, "too_close_to_tell": 3}, "mean_difference": 0.0, "mean_absolute_difference_as_percent_of_the_mean_size": null, "mean_absolute_difference_in_changes_between_members_as_percent_of_their_mean_size": null}, "PBEsol against r²SCAN+rVV10": {"on_each_member's_sign": {"agree": 0, "disagree": 0, "too_close_to_tell": 3}, "on_each_pair's_order": {"agree": 0, "disagree": 0, "too_close_to_tell": 3}, "mean_difference": 0.0, "mean_absolute_difference_as_percent_of_the_mean_size": null, "mean_absolute_difference_in_changes_between_members_as_percent_of_their_mean_size": null}, "LDA against r²SCAN+rVV10": {"on_each_member's_sign": {"agree": 0, "disagree": 0, "too_close_to_tell": 3}, "on_each_pair's_order": {"agree": 0, "disagree": 0, "too_close_to_tell": 3}, "mean_difference": 0.0, "mean_absolute_difference_as_percent_of_the_mean_size": null, "mean_absolute_difference_in_changes_between_members_as_percent_of_their_mean_size": null}, "HSE06 against r²SCAN+rVV10": {"on_each_member's_sign": {"agree": 0, "disagree": 0, "too_close_to_tell": 3}, "on_each_pair's_order": {"agree": 0, "disagree": 0, "too_close_to_tell": 3}, "mean_difference": 0.0, "mean_absolute_difference_as_percent_of_the_mean_size": null, "mean_absolute_difference_in_changes_between_members_as_percent_of_their_mean_size": null}}}, {"quantity": "the polar phase's gap, in eV", "methods_and_checks": ["DFT, from structures that the learned potential PET-MAD proposed. Each semilocal functional has its own relaxations, and any other method is a single point on those of r²SCAN+rVV10. A film is a bulk cell, strained from its own composition's stress-free polar phase. The gap counts a defect's level. The nearest checks against measurements follow. The HSE06 gap, against a film of Hf0.5Zr0.5O2: 6% too high on 1 value (mark 10%). This met our marks."], "members": [{"member": "n = 0 (Hf32O64)", "r²SCAN+rVV10": 4.98, "r²SCAN": 4.98, "PBEsol": 4.38, "LDA": 4.37, "HSE06": 6.14}, {"member": "n = 1 (Hf30Al2O63)", "r²SCAN+rVV10": 4.26, "r²SCAN": 4.3, "PBEsol": 3.78, "LDA": 3.77, "HSE06": 5.4}, {"member": "n = 2 (Hf28Al4O62)", "note": "Its own record lists a doubt. Of two searches for the stress-free polar phase, before any neutral vacancy was added, the less distorted cell was kept, which lay 17% of the way to another phase or variant. The other, at 26%, was 27 meV per formula unit lower in r²SCAN+rVV10.", "r²SCAN+rVV10": 4.35, "r²SCAN": 4.43, "PBEsol": 3.87, "LDA": 3.81, "HSE06": 5.51}], "agreement": {"margin": 0.03, "all methods": {"on_each_member's_sign": {"agree": 3, "disagree": 0}, "on_each_pair's_order": {"agree": 3, "disagree": 0}}, "r²SCAN against r²SCAN+rVV10": {"on_each_member's_sign": {"agree": 3, "disagree": 0}, "on_each_pair's_order": {"agree": 3, "disagree": 0}, "mean_difference": 0.04, "mean_absolute_difference_as_percent_of_the_mean_size": 0.9, "mean_absolute_difference_in_changes_between_members_as_percent_of_their_mean_size": 11.1}, "PBEsol against r²SCAN+rVV10": {"on_each_member's_sign": {"agree": 3, "disagree": 0}, "on_each_pair's_order": {"agree": 3, "disagree": 0}, "mean_difference": -0.52, "mean_absolute_difference_as_percent_of_the_mean_size": 11.5, "mean_absolute_difference_in_changes_between_members_as_percent_of_their_mean_size": 16.7}, "LDA against r²SCAN+rVV10": {"on_each_member's_sign": {"agree": 3, "disagree": 0}, "on_each_pair's_order": {"agree": 3, "disagree": 0}, "mean_difference": -0.547, "mean_absolute_difference_as_percent_of_the_mean_size": 12.1, "mean_absolute_difference_in_changes_between_members_as_percent_of_their_mean_size": 16.7}, "HSE06 against r²SCAN+rVV10": {"on_each_member's_sign": {"agree": 3, "disagree": 0}, "on_each_pair's_order": {"agree": 3, "disagree": 0}, "mean_difference": 1.15, "mean_absolute_difference_as_percent_of_the_mean_size": 25.5, "mean_absolute_difference_in_changes_between_members_as_percent_of_their_mean_size": 2.8}}}, {"quantity": "the barrier to uniform reversal by the tetragonal structure, in meV per formula unit", "methods_and_checks": ["DFT, from structures that the learned potential PET-MAD proposed. Each semilocal functional has its own relaxations, and any other method is a single point on those of r²SCAN+rVV10. A film is a bulk cell, strained from its own composition's stress-free polar phase. A barrier is its top over the starting state, so it leaves out the larger climb from any lower structure on the way. Barriers have no measured values. The nearest checks against measurements follow, for r²SCAN+rVV10. The steepest slope of a uniform reversal's energy against its polarisation, on the route where it's least, against the coercive fields along c of (111) HfO2 films with Ce, Y or Zr: 7.7 times as large on 5 values (mark 50%). This missed our marks. Films switch by nuclei and moving walls."], "members": [{"member": "n = 0 (Hf32O64)", "r²SCAN+rVV10": 86.2, "r²SCAN": 85.0, "PBEsol": 80.4, "LDA": 79.7, "HSE06": 81.0}, {"member": "n = 1 (Hf30Al2O63)", "r²SCAN+rVV10": 55.9, "r²SCAN": 50.4, "PBEsol": 51.8, "LDA": 56.6, "HSE06": 45.9}, {"member": "n = 2 (Hf28Al4O62)", "note": "No value, as the reversed state relaxed to a structure nearer to the tetragonal phase."}], "agreement": {"margin": 2.0, "all methods": {"on_each_member's_sign": {"agree": 2, "disagree": 0}, "on_each_pair's_order": {"agree": 1, "disagree": 0}}, "r²SCAN against r²SCAN+rVV10": {"on_each_member's_sign": {"agree": 2, "disagree": 0}, "on_each_pair's_order": {"agree": 1, "disagree": 0}, "mean_difference": -3.35, "mean_absolute_difference_as_percent_of_the_mean_size": 4.7, "mean_absolute_difference_in_changes_between_members_as_percent_of_their_mean_size": 14.2}, "PBEsol against r²SCAN+rVV10": {"on_each_member's_sign": {"agree": 2, "disagree": 0}, "on_each_pair's_order": {"agree": 1, "disagree": 0}, "mean_difference": -4.95, "mean_absolute_difference_as_percent_of_the_mean_size": 7.0, "mean_absolute_difference_in_changes_between_members_as_percent_of_their_mean_size": 5.6}, "LDA against r²SCAN+rVV10": {"on_each_member's_sign": {"agree": 2, "disagree": 0}, "on_each_pair's_order": {"agree": 1, "disagree": 0}, "mean_difference": -2.9, "mean_absolute_difference_as_percent_of_the_mean_size": 5.1, "mean_absolute_difference_in_changes_between_members_as_percent_of_their_mean_size": 23.8}, "HSE06 against r²SCAN+rVV10": {"on_each_member's_sign": {"agree": 2, "disagree": 0}, "on_each_pair's_order": {"agree": 1, "disagree": 0}, "mean_difference": -7.6, "mean_absolute_difference_as_percent_of_the_mean_size": 10.7}}}, {"quantity": "the barrier to uniform reversal across the cation planes, in meV per formula unit", "methods_and_checks": ["DFT, from structures that the learned potential PET-MAD proposed. Each semilocal functional has its own relaxations, and any other method is a single point on those of r²SCAN+rVV10. A film is a bulk cell, strained from its own composition's stress-free polar phase. A barrier is its top over the starting state, so it leaves out the larger climb from any lower structure on the way. Barriers have no measured values. The nearest checks against measurements follow, for r²SCAN+rVV10. The steepest slope of a uniform reversal's energy against its polarisation, on the route where it's least, against the coercive fields along c of (111) HfO2 films with Ce, Y or Zr: 7.7 times as large on 5 values (mark 50%). This missed our marks. Films switch by nuclei and moving walls."], "members": [{"member": "n = 0 (Hf32O64)", "r²SCAN+rVV10": 171.1, "r²SCAN": 184.4, "PBEsol": 173.4, "LDA": 171.7, "HSE06": 200.3}, {"member": "n = 1 (Hf30Al2O63)", "r²SCAN+rVV10": 158.0, "r²SCAN": 171.7, "PBEsol": 156.2, "LDA": 151.9, "HSE06": 183.7}, {"member": "n = 2 (Hf28Al4O62)", "note": "Its own record lists a doubt. Of two searches for the stress-free polar phase, before any neutral vacancy was added, the less distorted cell was kept, which lay 17% of the way to another phase or variant. The other, at 26%, was 27 meV per formula unit lower in r²SCAN+rVV10.", "r²SCAN+rVV10": 180.2, "r²SCAN": 200.4, "PBEsol": 175.5, "LDA": 164.8, "HSE06": 210.5}], "agreement": {"margin": 2.0, "all methods": {"on_each_member's_sign": {"agree": 3, "disagree": 0}, "on_each_pair's_order": {"agree": 2, "disagree": 1}}, "r²SCAN against r²SCAN+rVV10": {"on_each_member's_sign": {"agree": 3, "disagree": 0}, "on_each_pair's_order": {"agree": 3, "disagree": 0}, "mean_difference": 15.7, "mean_absolute_difference_as_percent_of_the_mean_size": 9.3, "mean_absolute_difference_in_changes_between_members_as_percent_of_their_mean_size": 31.1}, "PBEsol against r²SCAN+rVV10": {"on_each_member's_sign": {"agree": 3, "disagree": 0}, "on_each_pair's_order": {"agree": 3, "disagree": 0}, "mean_difference": -1.4, "mean_absolute_difference_as_percent_of_the_mean_size": 1.7, "mean_absolute_difference_in_changes_between_members_as_percent_of_their_mean_size": 31.5}, "LDA against r²SCAN+rVV10": {"on_each_member's_sign": {"agree": 3, "disagree": 0}, "on_each_pair's_order": {"agree": 2, "disagree": 1}, "mean_difference": -6.97, "mean_absolute_difference_as_percent_of_the_mean_size": 4.3, "mean_absolute_difference_in_changes_between_members_as_percent_of_their_mean_size": 72.1}, "HSE06 against r²SCAN+rVV10": {"on_each_member's_sign": {"agree": 3, "disagree": 0}, "on_each_pair's_order": {"agree": 3, "disagree": 0}, "mean_difference": 28.4, "mean_absolute_difference_as_percent_of_the_mean_size": 16.7, "mean_absolute_difference_in_changes_between_members_as_percent_of_their_mean_size": 20.7}}}, {"quantity": "the barrier on the lowest free path found, in meV per formula unit", "methods_and_checks": ["DFT, from structures that the learned potential PET-MAD proposed. Each semilocal functional has its own relaxations, and any other method is a single point on those of r²SCAN+rVV10. A film is a bulk cell, strained from its own composition's stress-free polar phase. A barrier is its top over the starting state, so it leaves out the larger climb from any lower structure on the way. On a free path the rows of atoms needn't reverse in step, so its barrier depends on the cell's size. The main method is r²SCAN+rVV10. The other methods have only the saddle that is highest in the main one. Barriers have no measured values. The nearest checks against measurements follow, for r²SCAN+rVV10. The steepest slope of a uniform reversal's energy against its polarisation, on the route where it's least, against the coercive fields along c of (111) HfO2 films with Ce, Y or Zr: 7.7 times as large on 5 values (mark 50%). This missed our marks. Films switch by nuclei and moving walls."], "members": [{"member": "n = 0 (Hf32O64)", "r²SCAN+rVV10": 62.4, "r²SCAN": 66.7, "PBEsol": 61.2, "LDA": 61.1}, {"member": "n = 1 (Hf30Al2O63)", "r²SCAN+rVV10": 44.3, "r²SCAN": 40.8, "PBEsol": 40.6, "LDA": 44.7, "HSE06": 37.6}, {"member": "n = 2 (Hf28Al4O62)", "note": "No value, for a reason that its own record gives."}]}, {"quantity": "the polarisation that reverses by the tetragonal structure, in μC/cm²", "methods_and_checks": ["DFT, from structures that the learned potential PET-MAD proposed. Each semilocal functional has its own relaxations, and any other method is a single point on those of r²SCAN+rVV10. A film is a bulk cell, strained from its own composition's stress-free polar phase. The nearest checks against measurements follow, for r²SCAN+rVV10. The polarisation by the tetragonal route, against spontaneous ones inferred from Y-doped HfO2 films: 12% off on 3 values (mark 20%). This met our marks. That polarisation, against √3 times the remanent one of (111) HfO2 films with Ce, Y or Zr: 2.1 times as large on 5 values (mark 20%); the changes are 46% off; 2 of 2 go the right way. This missed our marks. A remanent value counts only the part of a film that is polar and switches."], "members": [{"member": "n = 0 (Hf32O64)", "r²SCAN+rVV10": 53.9, "r²SCAN": 52.1, "PBEsol": 54.4, "LDA": 56.8}, {"member": "n = 1 (Hf30Al2O63)", "r²SCAN+rVV10": 44.3, "r²SCAN": 41.6, "PBEsol": 45.3, "LDA": 48.3}, {"member": "n = 2 (Hf28Al4O62)", "note": "No value, as the reversed state relaxed to a structure nearer to the tetragonal phase."}], "agreement": {"margin": 0.3, "all methods": {"on_each_member's_sign": {"agree": 2, "disagree": 0}, "on_each_pair's_order": {"agree": 1, "disagree": 0}}, "r²SCAN against r²SCAN+rVV10": {"on_each_member's_sign": {"agree": 2, "disagree": 0}, "on_each_pair's_order": {"agree": 1, "disagree": 0}, "mean_difference": -2.25, "mean_absolute_difference_as_percent_of_the_mean_size": 4.6, "mean_absolute_difference_in_changes_between_members_as_percent_of_their_mean_size": 9.4}, "PBEsol against r²SCAN+rVV10": {"on_each_member's_sign": {"agree": 2, "disagree": 0}, "on_each_pair's_order": {"agree": 1, "disagree": 0}, "mean_difference": 0.75, "mean_absolute_difference_as_percent_of_the_mean_size": 1.5, "mean_absolute_difference_in_changes_between_members_as_percent_of_their_mean_size": 5.2}, "LDA against r²SCAN+rVV10": {"on_each_member's_sign": {"agree": 2, "disagree": 0}, "on_each_pair's_order": {"agree": 1, "disagree": 0}, "mean_difference": 3.45, "mean_absolute_difference_as_percent_of_the_mean_size": 7.0, "mean_absolute_difference_in_changes_between_members_as_percent_of_their_mean_size": 11.5}}}, {"quantity": "the polarisation that reverses across the cation planes, in μC/cm²", "methods_and_checks": ["DFT, from structures that the learned potential PET-MAD proposed. Each semilocal functional has its own relaxations, and any other method is a single point on those of r²SCAN+rVV10. A film is a bulk cell, strained from its own composition's stress-free polar phase. The nearest checks against measurements follow, for r²SCAN+rVV10. The polarisation by the tetragonal route, against spontaneous ones inferred from Y-doped HfO2 films: 12% off on 3 values (mark 20%). This met our marks. That polarisation, against √3 times the remanent one of (111) HfO2 films with Ce, Y or Zr: 2.1 times as large on 5 values (mark 20%); the changes are 46% off; 2 of 2 go the right way. This missed our marks. A remanent value counts only the part of a film that is polar and switches."], "members": [{"member": "n = 0 (Hf32O64)", "r²SCAN+rVV10": 68.1, "r²SCAN": 69.3, "PBEsol": 67.7, "LDA": 67.4}, {"member": "n = 1 (Hf30Al2O63)", "r²SCAN+rVV10": 72.4, "r²SCAN": 74.0, "PBEsol": 71.4, "LDA": 70.6}, {"member": "n = 2 (Hf28Al4O62)", "note": "Its own record lists a doubt. Of two searches for the stress-free polar phase, before any neutral vacancy was added, the less distorted cell was kept, which lay 17% of the way to another phase or variant. The other, at 26%, was 27 meV per formula unit lower in r²SCAN+rVV10.", "r²SCAN+rVV10": 84.2, "r²SCAN": 86.5, "PBEsol": 82.9, "LDA": 82.0}], "agreement": {"margin": 0.3, "all methods": {"on_each_member's_sign": {"agree": 3, "disagree": 0}, "on_each_pair's_order": {"agree": 3, "disagree": 0}}, "r²SCAN against r²SCAN+rVV10": {"on_each_member's_sign": {"agree": 3, "disagree": 0}, "on_each_pair's_order": {"agree": 3, "disagree": 0}, "mean_difference": 1.7, "mean_absolute_difference_as_percent_of_the_mean_size": 2.3, "mean_absolute_difference_in_changes_between_members_as_percent_of_their_mean_size": 6.8}, "PBEsol against r²SCAN+rVV10": {"on_each_member's_sign": {"agree": 3, "disagree": 0}, "on_each_pair's_order": {"agree": 3, "disagree": 0}, "mean_difference": -0.9, "mean_absolute_difference_as_percent_of_the_mean_size": 1.2, "mean_absolute_difference_in_changes_between_members_as_percent_of_their_mean_size": 5.6}, "LDA against r²SCAN+rVV10": {"on_each_member's_sign": {"agree": 3, "disagree": 0}, "on_each_pair's_order": {"agree": 3, "disagree": 0}, "mean_difference": -1.57, "mean_absolute_difference_as_percent_of_the_mean_size": 2.1, "mean_absolute_difference_in_changes_between_members_as_percent_of_their_mean_size": 9.3}}}]}